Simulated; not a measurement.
{"series": "Capture at the levels of P_N–P_N in wurtzite GaN", "what_changes": "the charge", "about": "These values are gathered from the members' own records, and the series may have further members that aren't given here. A pair of members is compared in the methods that have both. The methods disagree on it if two put it in opposite orders, each by more than any stated margin, and it's otherwise too close to tell if one is within that margin. Signs are counted likewise. A percentage is null where the mean size is within the margin. Agreement between methods doesn't show that they're right.", "quantities": [{"quantity": "the level above the valence band, in eV", "methods_and_checks": ["DFT, in supercells of 120 to 224 sites, with the screened hybrid HSE06, r²SCAN with 1/ε∞ of exact exchange (DD-r²SCAN), the middle-range hybrid HISS and plain r²SCAN. Each has its own band edges and its own curves, along the line between the two charges' minima. A small v is a vacancy. HSE06's levels passed their lab check, missing 55 measured ones, mostly in Si, Ge and GaN, by 0.13 eV on average (10% of the gap), while HISS's and r²SCAN's failed it. HSE06's differences within a host missed by 0.14 eV, nearly their own mean size, its only three in oxides were about 0.4 eV too shallow, and no gate oxide or silicon nitride was checked."], "members": [{"member": "(+2/+1)", "note": "+1 is never the stable charge.", "HSE06": 0.86, "DD-r²SCAN": 0.96, "HISS": 1.14}, {"member": "(+1/0)", "note": "+1 is never the stable charge.", "HSE06": 0.82, "DD-r²SCAN": 1.01, "HISS": 1.05, "r²SCAN": 0.39}]}, {"quantity": "the mean of the two charges' relaxation energies, in eV", "methods_and_checks": ["DFT, in supercells of 120 to 224 sites, with the screened hybrid HSE06, r²SCAN with 1/ε∞ of exact exchange (DD-r²SCAN), the middle-range hybrid HISS and plain r²SCAN. Each has its own band edges and its own curves, along the line between the two charges' minima. A small v is a vacancy. These missed their lab check: 20 in HSE06, mostly in GaN, were too large by 0.17 eV on average (53% of their mean), as an offset and not a factor, though changes within a host were good to 28%."], "members": [{"member": "(+2/+1)", "note": "+1 is never the stable charge. r²SCAN's rests on an extended curve.", "DD-r²SCAN": 1.19, "HISS": 1.35, "r²SCAN": 0.99}, {"member": "(+1/0)", "note": "+1 is never the stable charge.", "HSE06": 0.55, "DD-r²SCAN": 0.55, "HISS": 0.61, "r²SCAN": 0.42}]}, {"quantity": "the classical barrier to capturing an electron, in eV, where the level is in the gap and the curves give one under 2.5", "methods_and_checks": ["DFT, in supercells of 120 to 224 sites, with the screened hybrid HSE06, r²SCAN with 1/ε∞ of exact exchange (DD-r²SCAN), the middle-range hybrid HISS and plain r²SCAN. Each has its own band edges and its own curves, along the line between the two charges' minima. A small v is a vacancy. These missed their lab check: half of 16 in HSE06 were 0.12 to 2.3 eV where the measured activation energy is under 0.09, so a high one doesn't show that the real capture is slow."], "members": [{"member": "(+2/+1)", "note": "+1 is never the stable charge."}, {"member": "(+1/0)", "note": "+1 is never the stable charge."}]}, {"quantity": "the classical barrier to capturing a hole, in eV, where the level is in the gap and the curves give one under 2.5", "methods_and_checks": ["DFT, in supercells of 120 to 224 sites, with the screened hybrid HSE06, r²SCAN with 1/ε∞ of exact exchange (DD-r²SCAN), the middle-range hybrid HISS and plain r²SCAN. Each has its own band edges and its own curves, along the line between the two charges' minima. A small v is a vacancy. These missed their lab check: half of 16 in HSE06 were 0.12 to 2.3 eV where the measured activation energy is under 0.09, so a high one doesn't show that the real capture is slow."], "members": [{"member": "(+2/+1)", "note": "+1 is never the stable charge.", "HSE06": 0.01, "DD-r²SCAN": 0.0, "HISS": 0.0}, {"member": "(+1/0)", "note": "+1 is never the stable charge. r²SCAN's rests on an extended curve.", "HSE06": 0.08, "r²SCAN": 0.0}]}]}